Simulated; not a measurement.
{"formula": "Cu2ZrTe3", "space_group": "C2/m", "property": "point defect", "of": {"defect": "V on Zr's site"}, "method": {"name": "HSE06 supercell at one k-point, with the atoms held where r²SCAN+rVV10 left them after a search in PBEsol, and corrected for its size", "program": "VASP 6.6.1, with our DFT code for the band gap and the permittivities, and pydefect 0.10.1 for the correction", "known_error": "Twelve levels of V to Ni in five semiconductors, none an oxide or halide, lay 0.2 eV too near the valence band on average and up to 0.75; those tests had no host whose gap r²SCAN closes."}, "notes": ["Charges from +1 to −3 were calculated, in a supercell of 48 atoms whose images lie 10.9 Å apart. There, at one mean-value k-point, away from Γ, VASP relaxed 28 defect structures with PBEsol, and then, with r²SCAN+rVV10, the best at each charge that the defect held. A relaxation stops, often at its first step in the second functional, once it is predicted to gain under 4 meV more in the first or 8 meV in the second, and that gain is counted. One that runs out of steps may have up to 50 meV left. The size correction (after Kumagai and Oba) uses a static permittivity of 11 to 21 by axis, from our DFT code's perturbation theory with r²SCAN. That functional gives this crystal next to no gap, so the permittivity is a rough one, from a coarse k-mesh that avoids the points of high symmetry, and with the response to a field in HSE06.", "Where V has a partly filled d or f shell, its levels are less sure, since its structures and spins come from semilocal functionals, and a hybrid too can misplace such a shell.", "Only the nearest neighbours are listed, so longer bonds may be left out.", "The remaining notes are on the crystal's structure and ground state.", "r²SCAN+rVV10 puts Cu's and Ag's filled d levels too high, so such a compound's gap is typically 0.6 to 1.1 eV too narrow, and can close."], "caution": "Some of these results are doubtful; see the notes after them.", "structure": {"cell": {"a": 20.375, "b": 4.062, "c": 7.289, "beta": 98.83}, "sites": [["Cu", "4i", 0.0487, 0, 0.1482], ["Cu", "4i", 0.2857, 0, 0.576], ["Zr", "4i", 0.3539, 0, 0.9493], ["Te", "4i", 0.079, 0, 0.8171], ["Te", "4i", 0.2499, 0, 0.2204], ["Te", "4i", 0.4154, 0, 0.6372]], "relaxed_in": "r²SCAN+rVV10", "starting_structure": "a calculated one from the Materials Project"}, "values": {"host_band_gap_eV": 0.3, "stable_charges": [0, -1], "further_charges_may_be_stable": true, "transition_levels": [{"charges": "0/-1", "above_valence_band_eV": null, "below_conduction_band_eV": null}]}, "ground_state": {"method": "r²SCAN+rVV10", "program": "our DFT code", "energy_above_hull_meV_per_atom": 0, "magnetic_order": "none"}, "notes_on_the_results": {"notes": ["VASP then ran HSE06 on five of the defect's structures and on the perfect cell, with the atoms held. Those are the states that were stable in r²SCAN or might become so, with any other spin that lay lowest in PBEsol but that neither of the two could hold, and the hybrid hasn't tested any other charge. The valence-band top is the perfect cell's highest level, moved by r²SCAN's step from its k-point to the true top, and the gap of 0.3 eV is HSE06's by our DFT code. Spin–orbit coupling is left out, and may narrow that gap by up to a few tenths of an eV.", "As the Fermi level rises through the gap, the defect's charge goes from 0 to −1. (0/−1) isn't settled: at a charge of 0, a further hole may well be held like the one before it, but this method can't show by how much. It isn't known whether the defect can turn positive.", "Counting from the valence-band top, the study from r²SCAN+rVV10's energies, in the same gap, has (0/−1) at 0.18 eV. Not all of that study's levels are settled.", "At a charge of −1, with two unpaired electrons and 85% of the atoms' spin on one V, it has 6 Te at 2.70 to 3.02 Å and 3 Cu at 2.81 to 3.19 Å, where Zr had 6 Te at 2.76 to 3.11 Å and 3 Cu at 2.86 to 3.00 Å.", "In HSE06 some of the charge is in a band at a charge of −3, so that state is left out.", "These further numbers aren't settled. By HSE06's own states, at +1, 0, −1, −2 and −3, (0/−1) lies 0.06 eV inside the valence band.", "In r²SCAN+rVV10 the crystal's bands meet or nearly do, so its step to the valence-band top is rough."]}, "run_times": {"this_property": ["Our DFT code, r²SCAN single point (12 atoms, 36 k-points): 10 s on 4 vCPUs (AMD EPYC).", "Our DFT code, r²SCAN single point (12 atoms, 360 k-points): 16 s on 16 vCPUs (AMD EPYC).", "Our DFT code, r²SCAN single point with band energies, 3 runs (12 atoms, 160 k-points): from 10 s (bands at 21 k-points) to 22 s (bands at 233 k-points) on 16 vCPUs (AMD EPYC), summing to 43 s.", "Our DFT code, r²SCAN single point with band energies (12 atoms, 80 k-points, bands at 4 k-points): 20 s on 4 vCPUs (AMD EPYC).", "Our DFT code, HSE06 single point with band energies, 4 runs (12 atoms, 64 k-points): from 6.2 min (bands at 3 k-points) to 8.2 min (bands at 11 k-points) on 16 vCPUs (AMD EPYC), summing to 30 min.", "Our DFT code, HSE06 single point (12 atoms, 64 k-points): 3.6 min on 16 vCPUs (AMD EPYC).", "Our DFT code, r²SCAN DFPT permittivity and Born charges with their ground state, stopped by an error (12 atoms, 36 k-points): 4.5 min on 16 vCPUs (AMD EPYC).", "Our DFT code, HSE06 DFPT permittivity and Born charges with their ground state (12 atoms, 36 k-points): 46 min on 32 vCPUs (AMD EPYC).", "Our DFT code, r²SCAN DFPT Γ-point phonons with their ground state (12 atoms, 36 k-points): 19 min on 16 vCPUs (AMD EPYC).", "pydefect, finite-size charge corrections, 32 runs: 2 to 5 s each on 4 vCPUs (AMD EPYC), summing to 75 s.", "Its runs, timed or not, include those on the perfect crystal, and the semilocal search for the defect's structures."]}}